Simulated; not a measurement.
{"formula": "UI2F", "space_group": "R3m", "property": "effective masses", "method": {"name": "r²SCAN+rVV10 without spin–orbit coupling or phonons, as the bare bands' conductivity masses, averaged over each edge's carriers at 300 K", "program": "The DFT code and BoltzTraP2 26.3.1", "known_error": "We have no test on magnets or on bands as narrow as its holes', whose masses depend strongly on the functional, and whose real carriers often hop as small polarons."}, "notes": ["A carrier's mass is the harmonic mean over directions.", "The distance to the next band is the least at one k-point, among the states within 0.1 eV of the edge.", "The masses are averaged over magnetic domains.", "A density-of-states mass is that of one band with both spins which would hold as many carriers.", "The moments are held in their order, which a real crystal may have lost at 300 K. Another order, even of nearly the same energy, can halve or double a heavy mass.", "In reality an actinide's 5f bands are much changed by spin–orbit coupling and by correlation, which are left out, so the figures for any edge that is made of them are only a rough guide.", "Coordinates of k are in the reciprocal axes of the conventional cell.", "The remaining notes are on the crystal's structure and ground state.", "A partly filled 5f shell has several states in r²SCAN, and a calculation can end in one that is up to 0.1 eV per atom above the lowest, with another gap and another ranking of the magnetic orders.", "The ground state's moments on uranium are the spins alone, without the orbital moments that spin–orbit coupling brings. The real moments on uranium, and their order, may be quite different, or they may vanish.", "r²SCAN puts the filled 5f levels of uranium too high and the empty ones too low, so the real gap may be much wider than r²SCAN's, as it was by 1.5 to 2 eV in our tests of three dioxides.", "With spin–orbit coupling a gap in r²SCAN+rVV10 is usually too narrow, so it needn't be nearer the real one than the gap without.", "r²SCAN+rVV10 can choose the wrong magnetic order, or give one to a crystal that really has none."], "caution": "Some of these results are doubtful; see the notes after them.", "structure": {"cell": {"a": 4.248, "c": 23.457}, "sites": [["U", "3a", 0, 0, 0], ["I", "3a", 0, 0, 0.2396], ["I", "3a", 0, 0, 0.4272], ["F", "3a", 0, 0, 0.6667]], "relaxed_in": "r²SCAN+rVV10", "starting_structure": "a calculated one from the Alexandria database"}, "values": {"electron_mass_mₑ": 0.96, "electron_masses_by_direction_mₑ": {"in the ab plane": 0.77, "along c": 1.9}, "electron_density_of_states_mass_mₑ": 0.61, "effective_density_of_conduction_states_at_300_K_per_cm3": 1.2e+19, "conduction_bottom_at": "Γ", "distance_to_the_next_conduction_band_of_its_spin_eV": 0.64, "distance_to_the_conduction_bottom_of_the_other_spin_eV": 0.65, "hole_mass_mₑ": 6.9, "hole_masses_by_direction_mₑ": {"in the ab plane": 5.1, "along c": 25}, "hole_density_of_states_mass_mₑ": 7.6, "effective_density_of_valence_states_at_300_K_per_cm3": 5.2e+20, "valence_top_at": "zone-boundary point k = (0.5, 0, 0.5)", "distance_to_the_next_valence_band_of_its_spin_eV": 0.05, "distance_to_the_valence_top_of_the_other_spin_eV": 2.14}, "ground_state": {"method": "r²SCAN+rVV10", "program": "dft", "energy_above_hull_meV_per_atom": 0, "magnetic_order": "ferromagnetic", "kind_of_order_is_decided_in_this_method": false}, "notes_on_the_results": {"notes": ["The gap of these bands, 0.73 eV, is well under HSE06's, 1.88, so their edges may be other states than the real ones, or have other shapes.", "The remaining notes are on the crystal's structure and ground state.", "The magnetic order is undecided, since an order that lay near or below parallel spins in rougher runs has no final run on this structure.", "The gap depends on the magnetic order: on the k-points of the final runs in r²SCAN+rVV10, an order with opposed spins at +4.2 meV per U has a gap about 0.3 eV wider than the given order's.", "A distortion to a lower symmetry shifts atoms by up to 0.02 Å, which is averaged out in the structure that is given."]}, "run_times": {"this_property": ["r²SCAN+rVV10 single point with band energies, 5 runs (4 atoms, 324 k-points, spin-polarised): from 2.4 min (bands at 320 k-points) to 6.4 min (bands at 192 k-points) on 16 vCPUs, summing to 19 min.", "BoltzTraP2, band interpolation and Boltzmann transport (4 atoms, 4 bands, 601 irreducible k-points): 15 s on 4 vCPUs (AMD EPYC).", "Together these used 5.0 vCPU-hours."]}}